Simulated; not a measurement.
{"material": "amorphous Si₄₅As₂₅Se₃₀", "nominal_atomic_percent": {"As": 25.0, "Se": 30.0, "Si": 45.0}, "how_its_cells_were_made": "A learned potential (a NEP) cooled 6 melts of about 100 atoms (starting temperature 1200 K) at 0.7 K/ps, under 0.3 GPa, and another, PET-MAD, annealed them. VASP, in r²SCAN+rVV10 without spin, then relaxed each glass's atoms and volume at 0 K. The melts were cooled under a load, which was chosen to bring six trial glasses near their measured densities. So fast a quench leaves more disorder than a real glass has, and the composition may really crystallise or unmix.", "cell": "Number 2 of 6. One cell's values scatter about the glass's.", "atoms_in_the_cell": {"As": 26, "Se": 31, "Si": 46}, "structure": {"method": "A learned potential's quench, last relaxed in r²SCAN+rVV10 by our DFT code.", "cubic_cell_side_angstrom": 13.818, "positions_angstrom": {"As": [[7.99, 9.88, 2.78], [7.97, 2.29, 6.55], [8.32, 10.42, 9.41], [3.13, 6.51, 11.96], [10.01, 9.12, 6.03], [5.84, 13.44, 2.32], [6.92, 12.81, 12.1], [1.16, 7.44, 11.2], [0.58, 2.81, 6.16], [3.55, 11.93, 13.67], [5.32, 2.56, 13.13], [13.73, 10.96, 9.91], [1.67, 1.68, 8.04], [13.24, 7.69, 7.82], [5.69, 7.68, 8.58], [7.9, 6.66, 8.21], [1.52, 8.83, 1.33], [12.08, 2.89, 12.74], [0.41, 1.96, 1.78], [2.02, 9.16, 4.81], [0.24, 2.41, 10.11], [10.64, 11.56, 0.91], [5.45, 7.68, 5.16], [1.18, 9.1, 8.87], [11.13, 5.16, 6.87], [0.08, 4.8, 9.44]], "Se": [[0.82, 12.22, 6.68], [2.3, 5.54, 3.75], [10.8, 13.19, 11.25], [9.89, 4.97, 10.97], [7.97, 12.54, 5.58], [5.21, 0.37, 7.9], [2.54, 6.09, 7.23], [8.62, 5.43, 4.44], [9.93, 8.34, 13.56], [5.26, 7.31, 1.5], [1.35, 12.18, 3.1], [1.95, 3.63, 12.37], [12.33, 0.5, 5.13], [4.24, 10.93, 7.06], [10.81, 12.51, 7.81], [4.42, 3.12, 5.56], [8.52, 2.02, 8.9], [5.27, 3.79, 8.93], [0.09, 11.94, 13.25], [4.59, 10.32, 10.46], [9.33, 5.18, 0.97], [6.99, 3.05, 2.63], [4.51, 10.7, 3.29], [8.44, 1.54, 13.45], [12.43, 4.03, 3.43], [3.37, 0.53, 11.0], [0.17, 5.77, 0.69], [12.06, 1.81, 8.81], [12.37, 7.36, 3.62], [6.88, 7.48, 11.94], [2.39, 0.84, 1.03]], "Si": [[3.08, 7.09, 5.24], [6.5, 9.04, 10.28], [7.76, 12.27, 3.28], [9.71, 3.7, 5.64], [13.18, 10.98, 3.09], [12.3, 9.4, 6.53], [10.04, 11.52, 5.86], [4.05, 9.9, 12.62], [6.23, 3.95, 6.72], [6.35, 1.65, 9.43], [6.03, 9.38, 6.85], [12.78, 11.32, 7.77], [2.72, 10.82, 1.79], [5.83, 8.87, 3.08], [9.43, 8.57, 8.3], [3.12, 1.77, 12.92], [10.8, 4.87, 13.08], [11.49, 7.88, 9.42], [10.41, 1.52, 2.23], [2.3, 8.48, 12.92], [8.88, 3.0, 1.36], [11.96, 9.65, 10.9], [12.13, 8.73, 13.1], [0.21, 3.59, 0.04], [11.15, 2.31, 4.26], [5.64, 0.82, 11.54], [9.17, 10.5, 13.25], [5.86, 12.24, 0.27], [6.56, 1.47, 1.01], [3.92, 2.26, 7.63], [12.7, 5.64, 5.1], [11.84, 12.98, 13.32], [2.06, 10.27, 6.9], [12.75, 3.66, 7.71], [11.99, 5.85, 10.55], [13.36, 10.16, 0.83], [13.47, 9.14, 4.56], [5.83, 8.7, 13.56], [9.99, 10.97, 11.11], [7.18, 10.36, 0.6], [12.15, 1.25, 0.64], [11.42, 12.42, 4.08], [9.81, 13.07, 2.49], [1.14, 5.06, 5.7], [7.11, 6.06, 6.06], [12.53, 6.42, 12.85]]}}, "density": {"method": "The volume that VASP's r²SCAN+rVV10 gave after the learned potential's quench.", "known_error": "It was about 4% under the measured density in 32 chalcogenide glasses and films.", "g_per_cm3": 3.58}, "thermal_conductivity": {"method": "Calculated by the harmonic theory of Allen and Feldman, in r²SCAN+rVV10 without spin, by our plane-wave PAW DFT code. That relaxed the cell's atoms again at its volume, to 0.003 eV/Å, and found its force constants by perturbation theory, at 300 eV and Γ. They were interpolated to 4×4×4 wavevectors, with the long-ranged forces of the Born charges. A mode's diffusivity sums its couplings to the others by the heat flux, and we gave that sum's delta function a Gaussian's standard deviation of 0.61 meV, which is four spacings of the lower half of the modes. The modes have Bose–Einstein statistics, and the structure is frozen at every temperature. Anharmonicity, the long free paths of sound waves, any electrons' heat and a film's interfaces are left out.", "known_error": "It usually reads low, and it failed its check on changes. For about 35 chalcogenide glasses and films at room temperature, it gave a median of about 0.75 of the measured value, and 0.6 to 1.15 for eight in ten. Most bulk selenides read about 0.7, as did Ge₂Sb₂Te₅, the best-measured film, while one laboratory's films and two Te-rich glasses mostly read high. It followed the changes among bulk Ge–Ga–Se glasses, but among like tellurides it did worse than assuming none. Other temperatures are unchecked, and many such glasses soften or crystallise below 600 K.", "at_300_k_w_per_m_k": 0.219, "along_x_y_and_z_at_300_k_w_per_m_k": [0.251, 0.191, 0.214], "by_temperature_w_per_m_k": {"100 K": 0.176, "150 K": 0.197, "200 K": 0.208, "250 K": 0.215, "300 K": 0.219, "400 K": 0.223, "500 K": 0.225, "600 K": 0.226}}, "dielectric_response": {"method": "Perturbation theory in r²SCAN+rVV10 by our DFT code, on one shifted k-point, with the ions' part from the harmonic modes at Γ. One soft mode can dominate that part in a cell.", "known_error": "These weren't checked against measurements, and defect levels in a quenched cell's gap can inflate them. In 99 chalcogenide cells the electronic constant was a median 6% above that of a method in VASP, and the static one 9%. In this cell, the program warned that the k-points may be too few for this response.", "electronic_dielectric_constant": 8.45, "static_dielectric_constant": 10.4, "mean_born_charges_e": {"As": -0.62, "Se": -1.46, "Si": 1.33}}, "run_times": ["r²SCAN+rVV10 relaxation, perturbation theory with a field and Allen–Feldman sums in our DFT code (103 atoms): 790 s on 16 vCPUs (AMD EPYC)."]}